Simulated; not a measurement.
{"formula": "Pd2PtAu2", "space_group": "C2/m", "property": "orbital make-up of the electronic states", "method": {"name": "r²SCAN, with Löwdin's projections of the states", "program": "our DFT code", "known_error": "In our tests on 61 crystals, our DFT code and VASP agreed within 0.05 eV on a centre and 1 point on a share nine times in ten, but another choice of orbitals often changes a share by 10 to 60% of itself, and typically moves a centre by 0.1 eV, or by 0.3 for an early metal's d and 0.7 for a metal's p."}, "notes": ["Our DFT code projects the states on free atoms' orbitals, made orthogonal by Löwdin's method, and our own script averages over energy, so counts and shares are approximate.", "A shell's centre is the mean energy of the middle 80% of its filled states, over all its element's atoms, and its marks are the means around their 10% and 90% points. Its count includes its share of the bonds, so a formally empty shell has one too.", "Energies are from the Fermi level, and states are counted down to −12 eV. A shell may have gaps between its marks, so its centre is a mean and needn't be a level. Weight in a distant band can pull a mark far out, and the centre too.", "Densities of states are of both spins, and are converged to about 5%, except beside narrow peaks and in dips. Those at the Fermi level are averaged over about 0.1 eV, so beside a steep edge they take in its tail.", "The rest of the states lies in shells that aren't named, such as most elements' outer s, or in no orbital, as between the atoms. Most metals' empty p shells aren't projected on, so their neighbours' counts and shares take in part of that weight.", "These states are calculated without spin–orbit coupling, which would split Au 5d and Pt 5d."], "caution": "The crystal's structure or ground state is in some doubt; see the notes after the results.", "values": {"filled_shells": {"Pd 4d": {"electrons_per_atom": 9.3, "centre_eV": -2.28, "lower_mark_eV": -4.9, "upper_mark_eV": -0.6}, "Pt 5d": {"electrons_per_atom": 9.1, "centre_eV": -2.45, "lower_mark_eV": -5.1, "upper_mark_eV": -0.5}, "Au 5d": {"electrons_per_atom": 9.7, "centre_eV": -4.01, "lower_mark_eV": -5.7, "upper_mark_eV": -1.5}}, "states_at_the_fermi_level_per_eV_per_atom": 0.99, "mean_states_per_eV_per_atom_in_ranges_from_the_fermi_level": {"−1.5 to 0 eV": 1.65, "−0.3 to 0 eV": 1.21, "0 to 0.3 eV": 0.63, "0 to 1.5 eV": 0.34}, "shares_at_the_fermi_level_percent": {"Pd 4d": 47, "Pt 5d": 32, "Au 5d": 13, "the rest": 8}, "states_at_the_fermi_level_per_eV_per_atom_of_its_element": {"Pd 4d": 1.16, "Pt 5d": 1.59, "Au 5d": 0.33}}, "structure": {"cell": {"a": 7.423, "b": 4.76, "c": 4.885, "beta": 110.58}, "sites": [["Pd", "4i", 0.3985, 0, 0.193], ["Pt", "2a", 0, 0, 0], ["Au", "4i", 0.201, 0, 0.6022]], "relaxed_in": "r²SCAN", "starting_structure": "a calculated one from the Alexandria database"}, "ground_state": {"method": "r²SCAN", "program": "our DFT code", "energy_above_hull_meV_per_atom": 96, "magnetic_order": "ferromagnetic", "kind_of_order_is_decided_in_this_method": false}, "notes_on_the_results": {"notes": ["Within 1.5 eV of the Fermi level the density of states, per eV and atom and averaged over about 0.1 eV, is highest (2.21) at −0.90 eV. Within 1.5 eV of the Fermi level it is lowest (0.26) at +1.35 eV.", "The remaining notes are on the crystal's structure and ground state.", "The magnetic order is undecided, since the lowest states are too close to rank with confidence. DFT often gives a metal weak moments that the real one lacks, so this one's may not be real.", "The moments vanish in a run with spin–orbit coupling, so the magnetic order that is given may exist only without it."]}, "run_times": {"this_property": ["Our DFT code, r²SCAN single point with density of states (5 atoms, 648 k-points, 4,046-point k-mesh for the density of states, spin-polarised): 62 s on 16 vCPUs (Intel Xeon)."]}}